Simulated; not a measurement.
{"formula": "Sr2MnMoO6", "space_group": "I4/m", "property": "surface energy and band edges", "of": {"face": "(0 0 1)", "terminations": ["O, with 2 Sr at 0.16 Å beneath it as cut", "MnMoO4, with O at 1.89 Å beneath it as cut"]}, "method": {"name": "r²SCAN+U (U = 1.7 eV on Mn and 2.7 eV on Mo) on a slab", "program": "dft", "known_error": "Magnets with a gap are untested, and on ten faces of other crystals ionisation energies were on average 0.8 eV too low in r²SCAN and 0.4 eV off in HSE06, and up to 1.7 and 1.1 too low. No slab in those tests had a U."}, "notes": ["Those differ slightly, which adds to the error of any difference between the runs, and can by itself fail a check.", "The slab was started in the crystal's magnetic order, and no other was tried at the face.", "The moments are sizes, for each element's outermost atoms, however deep those lie. Each is within a sphere whose radius is about 0.4 of its atom's shortest bond, so a change in that bond at the face changes the value by that alone.", "The cut breaks 26.6 Sr–O (2.59 to 3.08 Å), 3.3 Mn–O (2.21 Å) and 3.3 Mo–O (1.89 Å) bonds per nm², for the two new faces together.", "The slab's two sides differ, so its energy and stress are their means, and any pair of numbers is in the order of the terminations.", "The slab is bare and stoichiometric. A learned potential (PET-OMat) chose its cut and starting positions, from which r²SCAN+U relaxed it, with its middle held. A reconstruction may have been missed.", "The remaining notes are on the crystal's structure and ground state.", "The gap in r²SCAN+U may be too narrow, but a U on Mo or W can also open a gap in a crystal that is really a metal.", "r²SCAN+U can choose the wrong magnetic order, or give one to a crystal that really has none."], "caution": "Some of these results are doubtful; see the notes after them.", "structure": {"cell": {"a": 5.489, "c": 8.206}, "sites": [["Sr", "4d", 0, 0.5, 0.25], ["Mn", "2a", 0, 0, 0], ["Mo", "2b", 0, 0, 0.5], ["O", "4e", 0, 0, 0.2695], ["O", "8h", 0.2008, 0.2904, 0]], "relaxed_in": "r²SCAN+U (U = 1.7 eV on Mn and 2.7 eV on Mo)", "starting_structure": "a calculated one from the Materials Project", "slab": {"atoms": 100, "thickness_A": 20.5, "surface_cell": {"a": 7.76, "b": 7.77, "gamma": 90.0}}}, "values": {"mean_surface_energy_J_per_m2": 1.08, "ionisation_energy_eV": [2.87, 4.87], "electron_affinity_eV": [2.1, 4.11], "mean_tensile_surface_stress_averaged_over_directions_N_per_m": 1.6, "outer_atoms_move_out_from_slab_middle_A": [{"O": -0.01}, {"O": {"least": -0.26, "greatest": 0.61}, "Mo": -0.12, "Mn": {"least": -0.11, "greatest": 0.24}}], "moment_within_spheres_of_topmost_atoms_μB": [{"Mo": 0.48, "Mn": 3.31}, {"Mo": {"least": 0.01, "greatest": 0.55}, "Mn": {"least": 3.2, "greatest": 4.08}}], "their_moment_within_spheres_in_the_crystal_μB": [{"Mo": 0.49, "Mn": 3.36}, {"Mo": 0.49, "Mn": 3.36}]}, "ground_state": {"method": "r²SCAN+U", "program": "dft", "energy_above_hull_meV_per_atom": 21, "magnetic_order": "antiferromagnetic"}, "notes_on_the_results": {"notes": ["A calculation of the band edges in HSE06 failed.", "In the slab's middle, the orbitals that have a U started from the crystal's own filling. Near its faces they went on from a thinner slab's, which had started from that too. The free atoms were slightly shaken. Some or all of the outer Mn and Mo ions ended in another filling than the crystal's. The outer ions' other fillings weren't searched, and one may lie lower.", "Another cut of this face gives 1.11 J/m².", "The remaining notes are on the crystal's structure and ground state.", "Started from a learned potential's guess instead, DFT relaxes the crystal into another form, with space group I4/m and 12.82 Å³ per atom, which is 17 meV per atom lower.", "The crystal lies 21 meV per atom above another structure of this formula, a measured one (COD 1532956) in space group P2_1/c."]}, "run_times": {"this_property": ["The learned potential PET-OMat, first guess at the structure, which DFT may not use (20 atoms): 9 s on 4 vCPUs (AMD EPYC).", "The learned potential PET-OMat, screening and relaxations of candidate slabs, 4 runs: from 89 s (at most 96 atoms, 1 face) to 14 min (at most 200 atoms, 6 faces) on 16 vCPUs (AMD EPYC), summing to 22 min.", "r²SCAN+U relaxation in a fixed cell, 12 runs (spin-polarised): from 54 s (20 atoms, 120 k-points, 6 steps) to 20 min (80 atoms, 9 k-points, cell with vacuum, 27 steps) on 16 vCPUs, summing to 73 min.", "r²SCAN+U single point, 17 runs (spin-polarised): from 15 s (20 atoms, 120 k-points) to 5.2 min (120 atoms, 12 k-points, cell with vacuum) on 16 vCPUs, summing to 36 min.", "r²SCAN+U single point with band energies, 6 runs (spin-polarised): from 8 s (20 atoms, 32 k-points, bands at 1 k-point) to 8.3 min (120 atoms, 12 k-points, bands at 17 k-points, cell with vacuum) on 16 vCPUs, summing to 29 min.", "HSE06 single point with band energies (20 atoms, 32 k-points, bands at 3 k-points, spin-polarised): 70 s on 16 vCPUs (AMD EPYC).", "PBEsol+U single point, 2 runs (20 atoms, 12 k-points, spin-polarised): 5 to 10 s each on 4 vCPUs (AMD EPYC).", "PBEsol+U search for the lowest filling of the orbitals (20 atoms, 12 k-points, spin-polarised, light settings): 45 s on 4 vCPUs (AMD EPYC).", "HSE06 single point with band energies (20 atoms, 32 k-points, bands at 3 k-points, spin-polarised): 3.4 min on 16 vCPUs (AMD EPYC).", "HSE06 single point, 2 runs (spin-polarised, cell with vacuum): 2.3 h (60 atoms, 9 k-points) and 3.1 h (80 atoms, 4 k-points) on 32 vCPUs (Intel Xeon).", "HSE06 single point, with its SCF unconverged, 2 runs (60 atoms, 6 k-points, spin-polarised, cell with vacuum): 16 to 42 min each on 16 vCPUs (AMD EPYC).", "r²SCAN+U single point, 2 runs (100 atoms, spin-polarised, cell with vacuum): 10 min (16 k-points) and 2.1 h (49 k-points) on 32 vCPUs.", "HSE06 single point, unfinished (60 atoms, 9 k-points, spin-polarised, cell with vacuum): 20 h on 16 vCPUs (Intel Xeon).", "Together these used 625 vCPU-hours.", "These runs were for 5 cuts of its faces together."]}}